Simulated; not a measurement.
{"formula": "CaMo6S8", "space_group": "R-3", "property": "electric field gradients and quadrupole couplings", "method": {"name": "r²SCAN", "program": "dft", "known_error": "In our tests on 74 crystals, 83 quadrupole couplings of various elements lay typically 10% from the measured ones, and within 25% four times in five, though small ones can be far off."}, "notes": ["The gradients are for atoms at rest. Vzz is the tensor's principal value of largest size. A coupling is the size of eQVzz/h, for the isotope's tabulated quadrupole moment Q (Stone, IAEA, INDC(NDS)-0833, 2021). A site's number counts its element's sites in the structure's order."], "caution": "Some of these results are doubtful; see the notes after them.", "values": {"sites": {"Ca": {"Vzz_1e21_V_per_m2": -4.17, "asymmetry": 0.0, "isotope": "43Ca", "quadrupole_coupling_size_MHz": 4.11, "highest_NQR_line_MHz": 0.882}, "Mo": {"Vzz_1e21_V_per_m2": -2.92, "asymmetry": 0.96, "isotope": "95Mo", "quadrupole_coupling_size_MHz": 1.55, "highest_NQR_line_MHz": 0.413}, "S1": {"Vzz_1e21_V_per_m2": -0.48, "asymmetry": 0.0, "Vzz_axis": "along c", "isotope": "33S", "quadrupole_coupling_size_MHz": 0.804, "highest_NQR_line_MHz": 0.402}, "S2": {"Vzz_1e21_V_per_m2": -3.48, "asymmetry": 0.72, "Vzz_axis": "at 62° to its shortest bond (to Mo)", "isotope": "33S", "quadrupole_coupling_size_MHz": 5.84, "highest_NQR_line_MHz": 3.16}}}, "structure": {"cell": {"a": 9.242, "c": 11.374}, "sites": [["Ca", "3a", 0, 0, 0], ["Mo", "18f", 0.0158, 0.1728, 0.4024], ["S", "6c", 0, 0, 0.2396], ["S", "18f", 0.0068, 0.3777, 0.251]], "relaxed_in": "r²SCAN", "starting_structure": "a calculated one from the Materials Project"}, "ground_state": {"method": "r²SCAN", "program": "dft", "energy_above_hull_meV_per_atom": 0, "magnetic_order": "none"}, "notes_on_the_results": {"notes": ["By Löwdin's projections, S1's p orbital along the axis of Vzz holds 1.52 electrons, and the two across it 1.51 each on average; S2's p orbital along the axis of Vzz holds 1.57 electrons, and the two across it 1.50 each on average. These counts move charge from anions to cations, so they compare only between sites with like neighbours, and to about 0.03 electron. In our tests an imbalance of under 0.2 electron followed the gradient poorly.", "At Ca and Mo, a coarser mesh of k-points may change the gradient by up to a quarter, or by 0.04 × 10²¹ V/m² where it is small.", "Where the asymmetry is near 1, Vzz's sign and axis say little.", "The remaining notes are on the crystal's structure and ground state.", "The ground state's Fermi level lies about 0.3 eV below a gap of about 1.3 eV, with 2 holes between them for every 15 atoms."]}, "run_times": {"this_property": ["r²SCAN single point with electric field gradients, 2 runs (15 atoms): 8 s (324 k-points) and 11 s (686 k-points) on 16 vCPUs (AMD EPYC).", "r²SCAN single point (15 atoms, 324 k-points): 10 s on 16 vCPUs (AMD EPYC).", "Together these used 7.7 vCPU-minutes."]}}